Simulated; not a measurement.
{"formula": "LiCr2AsO6", "space_group": "R3", "property": "electric field gradients and quadrupole couplings", "method": {"name": "r²SCAN+U (U = 1 eV on Cr)", "program": "dft", "known_error": "In our tests on 74 crystals, none a known magnet or with a U, 83 quadrupole couplings lay typically 10% from the measured ones, but small ones can be far off, and in four salts with nearly degenerate d orbitals Fe's Mössbauer splittings were mostly 1.6 to 3 times too large."}, "notes": ["The gradients are for atoms at rest. Vzz is the tensor's principal value of largest size. A coupling is the size of eQVzz/h, for the isotope's tabulated quadrupole moment Q (Stone, IAEA, INDC(NDS)-0833, 2021). A site's number counts its element's sites in the structure's order.", "The gradients are those of the magnetic state, whose order, uneven filling of the orbitals or slight distortion can give a site a gradient or an asymmetry that the structure's symmetry forbids. Where it makes a site's atoms differ, the largest is given. An NQR line leaves out the hyperfine field of that order, which would split it.", "The remaining notes are on the crystal's structure and ground state.", "In our tests on oxides, the gap in r²SCAN with a U missed measured ones by 0.5 eV on average, and was about as often too wide as too narrow.", "r²SCAN+U can choose the wrong magnetic order, or give one to a crystal that really has none."], "caution": "Some of these results are doubtful; see the notes after them.", "structure": {"cell": {"a": 4.936, "c": 13.543}, "sites": [["Li", "3a", 0, 0, 0], ["Cr", "3a", 0, 0, 0.2145], ["Cr", "3a", 0, 0, 0.7202], ["As", "3a", 0, 0, 0.5247], ["O", "9b", 0.0233, 0.3371, 0.1258], ["O", "9b", 0.0502, 0.6772, 0.282]], "relaxed_in": "r²SCAN+U (U = 1 eV on Cr)", "starting_structure": "a calculated one from the Alexandria database"}, "values": {"sites": {"Li": {"Vzz_1e21_V_per_m2": 0.103, "asymmetry": 0.0, "isotope": "7Li", "quadrupole_coupling_size_MHz": 0.099, "highest_NQR_line_MHz": 0.05}, "Cr1": {"Vzz_1e21_V_per_m2": 1.11, "asymmetry": 0.0, "isotope": "53Cr", "quadrupole_coupling_size_MHz": 4.02, "highest_NQR_line_MHz": 2.01}, "Cr2": {"Vzz_1e21_V_per_m2": -0.128, "asymmetry": 0.0, "isotope": "53Cr", "quadrupole_coupling_size_MHz": 0.463, "highest_NQR_line_MHz": 0.232}, "As": {"Vzz_1e21_V_per_m2": 1.16, "asymmetry": 0.0, "Vzz_axis": "along c", "isotope": "75As", "quadrupole_coupling_size_MHz": 8.72, "highest_NQR_line_MHz": 4.36}, "O1": {"Vzz_1e21_V_per_m2": 10.1, "asymmetry": 0.88, "isotope": "17O", "quadrupole_coupling_size_MHz": 6.27, "highest_NQR_line_MHz": 1.69}, "O2": {"Vzz_1e21_V_per_m2": -8.26, "asymmetry": 0.51, "isotope": "17O", "quadrupole_coupling_size_MHz": 5.11, "highest_NQR_line_MHz": 1.47}}}, "ground_state": {"method": "r²SCAN+U", "program": "dft", "energy_above_hull_meV_per_atom": 29, "magnetic_order": "ferromagnetic"}, "notes_on_the_results": {"notes": ["By Löwdin's projections, As's p orbital along the axis of Vzz holds 0.67 electrons, and the two across it 0.67 each on average. These counts move charge from anions to cations, so they compare only between sites with like neighbours, and to about 0.03 electron. In our tests an imbalance of under 0.2 electron followed the gradient poorly.", "Where the asymmetry is near 1, Vzz's sign and axis say little."]}, "run_times": {"this_property": ["r²SCAN+U single point with electric field gradients (10 atoms, 432 k-points, spin-polarised): 69 s on 4 vCPUs (Intel Xeon).", "r²SCAN+U single point (10 atoms, 432 k-points, spin-polarised): 69 s on 4 vCPUs (Intel Xeon).", "Together these used 9.2 vCPU-minutes."]}}